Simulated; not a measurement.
{"material": "amorphous Zr₈₉Ta₁₁ oxide", "nominal_atomic_percent": {"O": 67.27, "Ta": 3.6, "Zr": 29.13}, "how_its_cells_were_made": "The learned potential PET-MAD-S 1.6 cooled 6 melts of about 100 atoms (starting temperature 3400 to 3900 K) at 75 to 750 K/ps, with its pressure corrected to DFT's, to 45% of their starting temperature, and then to 300 K in a few ps. VASP, in r²SCAN+rVV10 without spin, then relaxed each glass's atoms and volume at 0 K. Springs kept the hot anions from pairing. So fast a quench leaves more disorder than a real glass has, and the composition may really crystallise or unmix.", "cell": "Number 5 of 6. One cell's values scatter about the glass's.", "atoms_in_the_cell": {"O": 68, "Ta": 4, "Zr": 29}, "structure": {"method": "A learned potential's quench, last relaxed in r²SCAN+rVV10 by our DFT code.", "cubic_cell_side_angstrom": 10.609, "positions_angstrom": {"O": [[1.82, 4.18, 8.44], [2.8, 9.0, 7.75], [1.85, 3.12, 2.69], [8.34, 10.52, 0.1], [2.31, 9.44, 2.5], [10.22, 4.8, 7.63], [4.04, 5.09, 7.69], [10.01, 7.35, 8.25], [2.09, 7.19, 9.89], [4.38, 9.12, 4.45], [6.73, 6.03, 1.44], [8.05, 1.7, 7.64], [4.29, 0.82, 2.89], [0.1, 6.62, 5.65], [2.27, 8.37, 5.32], [5.07, 6.23, 9.73], [3.09, 0.8, 7.89], [7.55, 5.06, 9.89], [7.79, 7.78, 10.48], [8.39, 7.93, 5.76], [7.75, 2.54, 10.42], [3.78, 7.94, 1.09], [9.35, 9.8, 3.22], [0.06, 4.16, 4.72], [5.22, 10.12, 7.17], [5.37, 3.63, 9.56], [1.91, 0.5, 5.1], [2.82, 1.96, 10.16], [4.23, 4.48, 1.08], [5.6, 2.21, 1.25], [9.62, 2.6, 2.77], [4.7, 7.55, 6.73], [5.0, 8.61, 9.15], [7.07, 2.23, 5.0], [1.84, 6.51, 7.51], [0.64, 0.71, 2.94], [8.36, 5.29, 4.83], [2.25, 3.14, 5.81], [7.23, 10.25, 5.53], [5.3, 10.12, 0.49], [4.54, 6.4, 3.2], [5.48, 5.37, 5.39], [7.36, 0.8, 2.31], [6.22, 8.64, 2.34], [5.58, 3.14, 7.13], [2.88, 5.59, 5.03], [5.76, 0.96, 9.14], [6.94, 3.87, 2.94], [8.36, 7.2, 3.11], [2.64, 9.96, 10.27], [9.31, 5.11, 2.06], [8.21, 9.57, 8.03], [9.85, 1.77, 5.41], [0.08, 1.96, 0.46], [10.24, 7.15, 0.22], [10.47, 9.58, 5.82], [7.88, 4.31, 7.37], [0.23, 9.92, 8.39], [10.46, 1.84, 8.35], [7.12, 6.78, 7.74], [0.45, 7.9, 2.81], [1.2, 5.54, 2.6], [6.22, 7.61, 4.8], [0.17, 9.85, 0.4], [1.78, 4.66, 0.29], [9.87, 4.61, 10.28], [4.64, 1.47, 5.41], [4.36, 3.56, 3.73]], "Ta": [[8.6, 6.1, 0.53], [4.15, 7.14, 4.97], [6.68, 0.93, 0.28], [4.14, 10.39, 9.09]], "Zr": [[1.62, 8.36, 0.95], [6.26, 1.27, 6.74], [5.66, 7.79, 0.4], [1.18, 0.84, 9.73], [6.22, 4.07, 0.71], [0.78, 9.58, 3.94], [3.32, 3.78, 9.77], [6.05, 4.97, 8.15], [0.75, 5.73, 9.3], [9.55, 0.43, 7.03], [5.72, 2.03, 3.4], [10.21, 6.28, 3.67], [3.11, 4.82, 2.69], [6.71, 8.54, 6.8], [1.04, 2.2, 4.33], [4.24, 3.74, 5.77], [3.44, 10.25, 6.0], [8.82, 6.18, 6.76], [4.31, 9.59, 2.43], [8.66, 3.27, 4.41], [9.32, 8.94, 9.65], [8.94, 3.24, 8.74], [7.61, 9.02, 3.83], [1.28, 4.84, 6.36], [6.69, 5.91, 3.63], [0.92, 8.32, 7.03], [0.3, 3.81, 1.45], [3.66, 7.1, 8.47], [9.5, 0.69, 1.82]]}}, "density": {"method": "The volume that VASP's r²SCAN+rVV10 gave after the learned potential's quench.", "known_error": "It was 4% from the measured density (root mean square) in 45 oxide glasses and dense films.", "g_per_cm3": 6.2}, "thermal_conductivity": {"method": "Calculated by the harmonic theory of Allen and Feldman, in r²SCAN+rVV10 without spin, by our plane-wave PAW DFT code. That relaxed the cell's atoms again at its volume, to 0.003 eV/Å, and found its force constants by perturbation theory, at 500 eV and Γ. They were interpolated to 4×4×4 wavevectors, with the long-ranged forces of the Born charges. A mode's diffusivity sums its couplings to the others by the heat flux, and we gave that sum's delta function a Gaussian's standard deviation of 1.2 meV, which is four spacings of the lower half of the modes. The modes have Bose–Einstein statistics, and the structure is frozen at every temperature. Anharmonicity, the long free paths of sound waves, any electrons' heat and a film's interfaces are left out.", "known_error": "It usually reads low, and it failed its check on films. For about 55 bulk oxide glasses at room temperature, it gave a median 0.8 of the measured value, and 0.65 to 1.1 for eight in ten. About a quarter of those were measured as diffusivities, which we multiplied by our own heat capacities. For 19 oxide and nitride films the median was 0.8 too, but that range was 0.5 to 1.6, and it predicted the changes between one laboratory's films no better than assuming none. In–Zn and In–Ga–Zn oxides read 0.45 to 0.75, and no oxide of Hf or Zr could be checked. Other temperatures are nearly unchecked, and the cold values can be much lower still, as Si₃N₄'s was at 100 K.", "at_300_k_w_per_m_k": 1.05, "along_x_y_and_z_at_300_k_w_per_m_k": [1.1, 1.08, 0.981], "by_temperature_w_per_m_k": {"100 K": 0.49, "150 K": 0.709, "200 K": 0.867, "250 K": 0.977, "300 K": 1.05, "400 K": 1.15, "500 K": 1.2, "600 K": 1.23}}, "dielectric_response": {"method": "Perturbation theory in r²SCAN+rVV10 by our DFT code, on a shifted 2×2×2 mesh, with the ions' part from the harmonic modes at Γ. One soft mode can dominate that part in a cell.", "known_error": "These weren't themselves checked against measurements. In 356 oxide cells both constants were a median 2% above those of a method in VASP, whose static constant erred by about 25% against measured oxides. That one was 1.6 to 1.8 times too high for five of nine films with much La or Zr, and only 0.4 to 0.6 of the four highest measured constants, those of Nb₂O₅, SrTa₂O₆, LaLuO₃ and a bismuth borate.", "electronic_dielectric_constant": 4.99, "static_dielectric_constant": 26.4, "mean_born_charges_e": {"O": -2.6, "Ta": 5.93, "Zr": 5.29}}, "notes_on_the_results": {"remarks": ["1 of the 6 melts showed Bragg peaks at first, and ended amorphous only when cooled again, faster."]}, "run_times": ["r²SCAN+rVV10 relaxation, perturbation theory with a field and Allen–Feldman sums in our DFT code (101 atoms): 721 s on 16 vCPUs (AMD EPYC)."]}